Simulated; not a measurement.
{"formula": "V2CoIr", "space_group": "P4/mmm", "property": "magnetic ground state among collinear orders", "method": {"name": "r²SCAN", "program": "dft", "known_error": "On metals of V to Ni other than oxides and halides in our tests, it told rightly whether a magnet has a net moment or is an antiferromagnet in 82 of 96, made strong magnets' net moments 14% too large on average, and gave moments to 13 of 22 that have no magnetic order. Its competing phases and elements may have used any of our builds. Put on one zero, their energies agreed within 0.13 meV per atom in nine of ten, but about one magnetic run in fifty ended in another state."}, "notes": ["The moments are spins alone, and a site's is that within a sphere whose radius is about 0.4 of its atom's shortest bond.", "The values with spin–orbit coupling rest on a further run, with no atom moved and the spins started along c. All the others leave it out.", "r²SCAN puts the magnetic metals Cr, Fe and Co too low in energy beside many of their compounds, so one that has been made can seem unstable, most of all where that element is among its competing phases.", "Plain r²SCAN's moments in the antiferromagnetic metals that we tested were about right where the measured ones are large, but 1 to 2 μB too high where those are about 2 μB or less. Plain r²SCAN also gives moments, small or large, to many metals that have no magnetic order."], "caution": "Some of these results are doubtful; see the notes after them.", "values": {"magnetic_order": "antiferromagnetic", "kind_of_order_is_decided_in_this_method": true, "net_moment_μB_per_formula_unit": 0.0, "site_moments_μB": {"Co": [1.05, -1.05], "Ir": [0.11, -0.11]}, "with_spin_orbit": {"sizes_of_spin_moments_μB": {"Co": 1.07}}, "without_it_on_the_same_k_points": {"sizes_of_spin_moments_μB": {"Co": 1.05}}, "list_of_orders": [{"order": "spins opposed in half of the Co–V pairs at 2.59 Å, all of the Co–Co pairs at 3.48 Å and all of the V–V pairs at 3.84 Å (0.3 μB on V and 1.3 μB on Co)", "energy_meV_per_magnetic_atom": -24}, {"order": "the ground state's order (spins opposed in all of the Co–Co pairs at 3.48 Å)", "energy_meV_per_magnetic_atom": -24}, {"order": "spins opposed in none of the Co–V pairs at 2.59 Å, none of the Co–Co pairs at 3.48 Å and half of the V–V pairs at 3.84 Å (0.9 μB on only half of the V and 1.3 μB on Co)", "energy_meV_per_magnetic_atom": -19.5}, {"order": "parallel spins (0.4 μB on V and 1.4 μB on Co)", "energy_meV_per_magnetic_atom": 0}]}, "structure": {"cell": {"a": 3.775, "c": 3.563}, "sites": [["V", "2e", 0, 0.5, 0.5], ["Co", "1a", 0, 0, 0], ["Ir", "1c", 0.5, 0.5, 0]], "relaxed_in": "r²SCAN", "starting_structure": "a calculated one from the Alexandria database"}, "ground_state": {"method": "r²SCAN", "program": "dft", "energy_above_hull_meV_per_atom": 119}, "notes_on_the_results": {"notes": ["By their coarse meshes of k-points, the list's energies can be several meV off.", "Spins are opposed in all of the Co–Co pairs at 3.56 Å and in none at 3.78 Å. The spins form alternating (001) layers, 3.6 Å apart.", "This is the lowest state found from nine collinear starts. The list's distances and energies, per Co, are from rougher runs with fewer k-points, on the structure relaxed from parallel spins. With the two compared states relaxed and with the full k-points, this state lies 46 meV per Co below parallel spins. The order that is lowest in the list has no final run to set against this one, so the pattern of the opposed spins is in doubt. The list leaves out further states, from +67 up."]}}